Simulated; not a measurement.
{"material": "amorphous SiO₂/largely crystalline HfO₂ with an oxide layer of 75% Cs and 25% Mg", "family": "dipole layers between amorphous silica and largely crystalline hafnia", "design": {"dopant": "Cs", "codopant": "Mg", "share": 25}, "added_cations_1e14_per_cm2": {"Cs": 5.44, "Mg": 1.81}, "method": "Learned potentials made this structure. NEP89 quenched the two films, and PET-MAD relaxed them, and then, with every mass set to 25 u, melted the middle of the stack at 5000 K, held it at 3200 K for 4.5 ps, cooled it to 1400 K in 9 ps and then to 100 K, and relaxed it. r²SCAN at 500 eV (PAW, Γ point, dipole correction) then relaxed it for up to 12 steps, towards 0.12 eV/Å. Atoms tagged 0 stayed where the potentials put them, and those tagged 2 moved as one body. The undoped stacks' and crystalline oxides' values were calculated beforehand in the DFT code, with the same PAW files. A threshold shift is the vacuum step of a blank, which is the same stack with a layer of HfO₂, less this stack's.", "check_against_measurements": "This method missed its check: for six elements, differences between mean shifts were 0.32 V off, where 0.25 was allowed and predicting no change gives 0.44. That supports a large change's direction, and not its size. The other quantities are unchecked. No measured shift was compared for Cs.", "limits": "There is no silicon channel, gate metal or fixed charge, and the layer was put at the interface by hand. The potentials have no explicit long-range electrostatics. PET-MAD's energies favour large dipoles more than r²SCAN's do, so it probably exaggerates differences between layers. The slab's free faces can set its gap. The melt's height is fixed by an assumed volume for each oxide, which the added thickness mostly repeats.", "note": "This is one small glass. Its step scatters from glass to glass by 0.6 to 1.2 V, depending on the layer, so only the mean of many is a prediction. A state's shares are as the DFT code divides it among the atoms, and another division would give other shares.", "zero_of_the_shifts": "The blank only adds HfO₂ to HfO₂, which should shift nothing, yet its vacuum step lies 0.26 ± 0.05 V from that of the stack with no layer, for an unknown cause. So the zero of these shifts is unsure by about that much, and those from the blank were mostly more negative than the measured ones.", "threshold_shift_of_all_cells_V": {"mean": -1.752, "standard_error": 0.116, "cells": 122, "mean_from_the_stack_with_no_layer": -1.481}, "r2SCAN": {"vacuum_step_hafnia_less_silica_eV": 0.349, "slab_gap_eV": 3.596, "highest_filled_state_shares": {"Si": 0.0, "O": 0.96, "Hf": 0.04, "Cs": 0.0, "Mg": 0.0}, "lowest_empty_state_shares": {"Si": 0.15, "O": 0.63, "Hf": 0.03, "Cs": 0.17, "Mg": 0.02}, "threshold_shift_V": -2.751, "largest_force_left_eV_per_angstrom": 0.135, "dopants": {"Cs": {"effective_coordination_number": 5.02, "oxygen_bond_angstrom": 3.034, "share_of_its_oxygens_on_Si": 0.5, "share_of_its_oxygens_on_Hf": 0.62}, "Mg": {"effective_coordination_number": 3.47, "oxygen_bond_angstrom": 1.924, "share_of_its_oxygens_on_Si": 0.43, "share_of_its_oxygens_on_Hf": 0.71}}, "Si_O_Si_bridges": 44, "oxygens_on_one_Si": 8, "O_O_bonds": 0}, "structure_from_the_learned_potentials": {"cell_angstrom": [10.5, 10.5, 30.0], "elements": "Si O O O O O Si Si Si O O Si O O O O Si O Si O O Si Si O O O Si O O Si O O Si Si O Si O Si O O Si Si Si O O O O O Si O O O O O O O O O Si O O O Si O Si O Si O O O Si O Hf Hf Hf O O O O O O O O O O O O Hf Hf Hf O O Hf Hf Hf O Hf Hf O Hf Hf O O O O O Hf O O O Hf Hf O Hf O O O Hf O Hf O O O O O O O O Hf O O O O O O Hf Hf Hf O Hf O O O O Cs O Cs O Mg O Cs Cs O Cs Mg O Cs", "tags": "1110001011101001010110000001010001111000110010010101001010110110100101012222112221122111111211222121212111221111211122122111122222122121222111221111111111111", "positions_angstrom": [[10.154, 6.446, 10.635], [9.291, 5.321, 9.8], [4.176, 10.201, 9.794], [1.648, 9.165, 5.626], [3.771, 7.743, 5.248], [7.476, 1.032, 5.889], [2.922, 2.307, 12.537], [8.667, 5.42, 8.302], [8.946, 8.02, 12.768], [2.154, 0.998, 12.926], [5.919, 3.942, 10.971], [5.131, 8.196, 6.035], [0.417, 6.464, 16.893], [7.151, 5.95, 8.182], [3.136, 3.356, 7.192], [5.976, 6.647, 10.956], [9.757, 3.975, 6.28], [9.138, 6.684, 11.853], [4.71, 3.02, 7.164], [3.868, 2.274, 11.115], [1.994, 4.281, 9.377], [0.182, 9.459, 6.242], [2.316, 7.725, 5.945], [6.136, 0.165, 7.912], [9.752, 8.157, 5.905], [8.655, 4.036, 7.469], [6.038, 0.501, 6.352], [1.992, 9.244, 11.216], [9.465, 2.635, 5.475], [2.18, 4.664, 10.938], [4.958, 1.707, 6.226], [1.26, 6.576, 5.525], [10.224, 6.617, 6.09], [3.532, 9.042, 10.743], [5.467, 5.524, 13.186], [5.221, 2.59, 10.321], [2.858, 6.657, 17.146], [5.891, 5.716, 7.194], [1.317, 1.88, 8.493], [0.708, 3.971, 6.997], [5.786, 10.436, 9.483], [5.254, 5.32, 11.61], [0.189, 0.71, 8.652], [9.818, 6.382, 7.661], [7.309, 8.343, 12.599], [0.458, 9.828, 7.818], [9.933, 0.17, 5.526], [6.218, 1.268, 10.37], [9.016, 1.282, 6.243], [1.818, 3.498, 11.986], [6.062, 6.858, 6.02], [0.027, 0.219, 10.169], [9.345, 1.273, 7.863], [4.539, 5.926, 8.085], [3.521, 7.66, 9.891], [2.402, 7.455, 7.555], [0.034, 7.912, 10.019], [9.585, 5.311, 5.352], [0.39, 9.276, 10.866], [3.654, 5.27, 11.254], [4.741, 8.423, 7.606], [4.66, 8.751, 11.93], [1.558, 7.701, 17.11], [5.104, 2.772, 8.708], [6.166, 8.195, 11.432], [5.697, 9.625, 5.529], [1.774, 3.389, 8.062], [1.042, 5.813, 11.181], [5.662, 4.224, 6.594], [9.636, 7.79, 14.142], [3.788, 7.325, 8.362], [6.55, 9.144, 10.149], [4.305, 4.625, 24.312], [7.806, 9.878, 24.33], [6.055, 1.961, 23.215], [7.805, 0.846, 22.938], [0.62, 3.43, 18.691], [1.303, 8.28, 18.594], [6.057, 8.583, 24.699], [4.306, 3.372, 22.727], [7.809, 8.627, 22.745], [2.077, 3.952, 16.322], [6.19, 7.265, 21.145], [6.053, 5.772, 24.744], [6.052, 0.527, 24.751], [5.874, 2.087, 21.11], [6.762, 6.003, 18.063], [6.221, 5.851, 15.017], [6.752, 8.395, 17.485], [7.451, 6.111, 19.965], [6.178, 4.532, 20.311], [4.305, 0.845, 22.93], [1.652, 4.951, 17.913], [0.475, 3.853, 20.603], [4.305, 9.879, 24.327], [0.805, 0.846, 22.931], [0.805, 4.627, 24.317], [7.71, 3.0, 20.568], [4.308, 8.625, 22.743], [5.711, 0.772, 19.196], [7.804, 4.625, 24.315], [4.474, 2.312, 18.831], [2.555, 0.529, 24.748], [9.319, 7.214, 21.121], [6.443, 9.854, 20.498], [0.936, 5.743, 19.94], [2.557, 7.215, 23.224], [9.552, 3.333, 24.69], [10.126, 9.572, 20.376], [3.995, 10.278, 19.869], [4.715, 6.031, 17.794], [4.531, 8.583, 20.576], [9.558, 8.586, 24.7], [8.291, 9.065, 20.744], [5.102, 4.67, 16.134], [2.393, 2.945, 20.894], [7.806, 6.101, 22.932], [9.554, 1.964, 23.219], [9.589, 2.329, 21.113], [9.557, 7.216, 23.225], [2.557, 5.774, 24.745], [6.012, 10.224, 17.517], [1.699, 8.771, 15.968], [8.843, 4.629, 20.059], [2.679, 7.681, 21.085], [2.556, 3.334, 24.683], [0.801, 3.373, 22.733], [9.556, 0.528, 24.752], [2.555, 1.962, 23.213], [7.805, 3.373, 22.73], [7.938, 7.997, 19.116], [9.555, 5.774, 24.745], [0.807, 6.098, 22.931], [3.554, 4.851, 18.943], [0.806, 8.624, 22.743], [0.762, 7.805, 20.431], [0.805, 9.88, 24.326], [6.056, 7.216, 23.223], [6.054, 3.331, 24.684], [4.306, 3.447, 20.387], [5.529, 7.375, 16.075], [4.891, 7.745, 18.782], [4.307, 6.098, 22.926], [2.555, 8.586, 24.697], [1.609, 0.726, 18.692], [3.842, 2.92, 13.708], [2.045, 6.475, 14.031], [8.072, 5.54, 15.221], [3.676, 3.551, 15.457], [9.83, 9.266, 12.094], [4.192, 10.098, 14.945], [8.668, 3.328, 16.949], [7.497, 1.821, 19.036], [10.468, 0.063, 14.856], [9.265, 6.989, 15.839], [8.255, 8.517, 16.369], [9.078, 2.748, 11.536]]}, "structure_after_r2SCAN": {"cell_angstrom": [10.5, 10.5, 30.0], "elements": "Si O O O O O Si Si Si O O Si O O O O Si O Si O O Si Si O O O Si O O Si O O Si Si O Si O Si O O Si Si Si O O O O O Si O O O O O O O O O Si O O O Si O Si O Si O O O Si O Hf Hf Hf O O O O O O O O O O O O Hf Hf Hf O O Hf Hf Hf O Hf Hf O Hf Hf O O O O O Hf O O O Hf Hf O Hf O O O Hf O Hf O O O O O O O O Hf O O O O O O Hf Hf Hf O Hf O O O O Cs O Cs O Mg O Cs Cs O Cs Mg O Cs", "tags": "1110001011101001010110000001010001111000110010010101001010110110100101012222112221122111111211222121212111221111211122122111122222122121222111221111111111111", "positions_angstrom": [[10.109, 6.51, 10.651], [9.242, 5.394, 9.819], [4.127, 10.232, 9.758], [1.648, 9.165, 5.626], [3.771, 7.743, 5.248], [7.476, 1.032, 5.889], [2.792, 2.362, 12.516], [8.667, 5.42, 8.302], [8.89, 8.072, 12.819], [1.807, 1.143, 12.609], [5.894, 3.988, 10.964], [5.131, 8.196, 6.035], [-0.112, 6.491, 16.954], [7.151, 5.95, 8.182], [3.136, 3.356, 7.192], [5.994, 6.679, 10.987], [9.757, 3.975, 6.28], [9.2, 6.721, 11.957], [4.71, 3.02, 7.164], [3.863, 2.349, 11.185], [1.951, 4.281, 9.371], [0.182, 9.459, 6.242], [2.316, 7.725, 5.945], [6.136, 0.165, 7.912], [9.752, 8.157, 5.905], [8.655, 4.036, 7.469], [6.038, 0.501, 6.352], [1.971, 9.238, 11.206], [9.465, 2.635, 5.475], [2.18, 4.782, 10.893], [4.958, 1.707, 6.226], [1.26, 6.576, 5.525], [10.224, 6.617, 6.09], [3.506, 9.072, 10.726], [5.254, 5.52, 13.181], [5.208, 2.626, 10.344], [2.323, 6.732, 17.191], [5.891, 5.716, 7.194], [1.317, 1.88, 8.493], [0.708, 3.971, 6.997], [5.744, 10.465, 9.478], [5.219, 5.362, 11.589], [0.189, 0.71, 8.652], [9.818, 6.382, 7.661], [7.301, 8.455, 12.52], [0.458, 9.828, 7.818], [9.933, 0.17, 5.526], [6.159, 1.277, 10.384], [9.016, 1.282, 6.243], [1.85, 3.7, 12.028], [6.062, 6.858, 6.02], [0.001, 0.223, 10.167], [9.345, 1.273, 7.863], [4.539, 5.926, 8.085], [3.516, 7.693, 9.873], [2.402, 7.455, 7.555], [-0.082, 7.994, 10.037], [9.585, 5.311, 5.352], [0.363, 9.308, 10.919], [3.666, 5.356, 11.086], [4.741, 8.423, 7.606], [4.639, 8.797, 11.904], [1.007, 7.746, 17.173], [5.104, 2.772, 8.708], [6.138, 8.242, 11.405], [5.697, 9.625, 5.529], [1.774, 3.389, 8.062], [1.053, 5.934, 11.092], [5.662, 4.224, 6.594], [9.333, 7.853, 14.285], [3.788, 7.325, 8.362], [6.503, 9.155, 10.093], [3.715, 4.764, 24.366], [7.215, 10.016, 24.384], [5.464, 2.099, 23.27], [7.215, 0.984, 22.992], [0.076, 3.498, 18.745], [0.721, 8.338, 18.641], [5.466, 8.722, 24.754], [3.716, 3.511, 22.782], [7.218, 8.765, 22.799], [1.6, 4.008, 16.357], [5.638, 7.403, 21.191], [5.462, 5.911, 24.799], [5.461, 0.665, 24.806], [5.284, 2.202, 21.148], [6.217, 6.098, 18.091], [5.74, 5.867, 15.094], [6.16, 8.454, 17.526], [6.876, 6.218, 20.018], [5.575, 4.663, 20.354], [3.715, 0.983, 22.984], [1.127, 4.991, 17.968], [-0.103, 3.942, 20.664], [3.714, 10.018, 24.381], [0.214, 0.985, 22.985], [0.214, 4.765, 24.372], [7.122, 3.115, 20.626], [3.717, 8.763, 22.798], [5.139, 0.862, 19.234], [7.213, 4.763, 24.37], [3.901, 2.404, 18.865], [1.965, 0.668, 24.802], [8.712, 7.305, 21.162], [5.853, 9.972, 20.551], [0.361, 5.821, 19.977], [1.966, 7.354, 23.279], [8.961, 3.472, 24.745], [9.519, 9.641, 20.392], [3.422, 10.342, 19.856], [4.171, 6.078, 17.842], [3.951, 8.674, 20.621], [8.968, 8.724, 24.755], [7.686, 9.153, 20.794], [4.607, 4.695, 16.199], [1.816, 3.034, 20.953], [7.215, 6.239, 22.986], [8.964, 2.102, 23.274], [9.0, 2.449, 21.156], [8.966, 7.355, 23.28], [1.966, 5.912, 24.799], [5.457, 10.301, 17.551], [1.105, 8.823, 16.028], [8.257, 4.727, 20.079], [2.091, 7.792, 21.125], [1.966, 3.472, 24.737], [0.21, 3.512, 22.788], [8.966, 0.667, 24.806], [1.965, 2.101, 23.268], [7.214, 3.512, 22.784], [7.339, 8.101, 19.147], [8.964, 5.912, 24.8], [0.216, 6.236, 22.986], [2.987, 4.926, 18.987], [0.215, 8.762, 22.798], [0.17, 7.873, 20.482], [0.215, 10.018, 24.38], [5.465, 7.354, 23.278], [5.464, 3.47, 24.739], [3.734, 3.533, 20.44], [4.982, 7.409, 16.081], [4.337, 7.799, 18.825], [3.716, 6.237, 22.981], [1.965, 8.724, 24.752], [1.008, 0.788, 18.845], [3.555, 2.745, 13.88], [1.548, 6.369, 14.19], [7.585, 5.58, 15.312], [3.242, 3.473, 15.607], [9.869, 9.284, 12.201], [3.514, 10.068, 14.952], [8.145, 3.414, 17.064], [6.918, 1.933, 19.088], [9.466, -0.003, 15.508], [8.743, 7.022, 15.922], [7.677, 8.545, 16.391], [9.675, 2.358, 12.155]]}, "run_times": ["melt and quench of 2 cells with the learned potential PET-MAD, 64 runs (157 atoms): 2,923 to 5,324 s each on 4 vCPUs (AMD EPYC, Intel Xeon).", "r²SCAN relaxation, 126 runs (157 atoms): 111 to 1,093 s each on 16 vCPUs (AMD EPYC, Intel Xeon).", "HSE06 single point, 4 runs (157 atoms): 379 to 848 s each on 16 vCPUs (AMD EPYC, Intel Xeon)."]}